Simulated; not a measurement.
{"formula": "Eu2Si5N8", "space_group": "Pmn2_1", "property": "Mössbauer parameters", "of": {"nucleus": "151Eu"}, "method": {"name": "r²SCAN", "program": "dft", "known_error": "In our tests its isomer shifts missed 26 measured ones by 1.3 mm/s on average, of a range of 14."}, "notes": ["The parameters are for atoms at rest. Velocities are for the γ ray of 21.54 keV. The coupling is eQVzz, for the ground level's tabulated quadrupole moment Q of +903 mb (Stone, IAEA, INDC(NDS)-0833, 2021). A site's number counts its element's sites in the structure's order.", "The isomer shift is against EuF₃, from the density at the nucleus by a straight line that is fitted to the measured shifts of 26 sites. It spreads the shifts of Eu(II) about half as widely again as they are measured. For Eu(III) it has held only in oxides and a fluoride. Beside Cl and Br, r²SCAN left that ion partly divalent, and its shift 4 mm/s too low. We haven't compared this nucleus's calculated couplings with measured ones.", "Spin–orbit coupling is left out, which can move the gradients at and beside Eu. In our tests it moved some heavy elements' by next to nothing, and Bi's in Bi₂Se₃ by over half.", "The gradients are those of the magnetic state, whose order, uneven filling of the orbitals or slight distortion can give a site a gradient or an asymmetry that the structure's symmetry forbids.", "The remaining notes are on the crystal's structure and ground state.", "r²SCAN can make the volume of a compound of divalent Eu 5% too small.", "r²SCAN puts europium's filled 4f states too high, so the real gap may be much wider than r²SCAN's.", "r²SCAN can choose the wrong magnetic order, or give one to a crystal that really has none."], "caution": "The crystal's structure or ground state is in some doubt; see the notes after the results.", "structure": {"cell": {"a": 5.696, "b": 6.81, "c": 9.323}, "sites": [["Eu", "2a", 0, 0.1123, 0], ["Eu", "2a", 0, 0.1235, 0.362], ["Si", "2a", 0, 0.5797, 0.905], ["Si", "2a", 0, 0.5978, 0.463], ["Si", "2a", 0, 0.9451, 0.6879], ["Si", "4b", 0.2482, 0.6664, 0.1826], ["N", "2a", 0, 0.4143, 0.5925], ["N", "2a", 0, 0.5749, 0.0938], ["N", "2a", 0, 0.8105, 0.8443], ["N", "2a", 0, 0.8274, 0.5257], ["N", "4b", 0.2486, 0.0867, 0.6943], ["N", "4b", 0.2496, 0.556, 0.3545]], "relaxed_in": "r²SCAN", "starting_structure": "a measured one from the Crystallography Open Database"}, "values": {"sites": {"Eu1": {"isomer_shift_mm_per_s": -12.4, "quadrupole_coupling_mm_per_s": 14.86, "Vzz_1e21_V_per_m2": 11.8, "asymmetry": 0.61, "Vzz_axis": "at 26° to its shortest bond (to N)"}, "Eu2": {"isomer_shift_mm_per_s": -11.8, "quadrupole_coupling_mm_per_s": 20.23, "Vzz_1e21_V_per_m2": 16.1, "asymmetry": 0.72, "Vzz_axis": "at 21° to its shortest bond (to N)"}}, "mean_isomer_shift_mm_per_s": -12.1}, "ground_state": {"method": "r²SCAN", "program": "dft", "energy_above_hull_meV_per_atom": 0, "magnetic_order": "ferromagnetic", "kind_of_order_is_decided_in_this_method": false}, "notes_on_the_results": {"notes": ["No hyperfine field is given, since in our tests at Eu and Gd its contact part was 3 to 8 times the whole measured field.", "The remaining notes are on the crystal's structure and ground state.", "The magnetic order is undecided, since the lowest states are too close to rank with confidence."]}, "run_times": {"this_property": ["r²SCAN single point with electric field gradients (30 atoms, 120 k-points, spin-polarised): 89 s on 16 vCPUs (AMD EPYC)."]}}